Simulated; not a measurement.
{"formula": "Bi25VO40", "space_group": "C2", "property": "spontaneous polarisation and its reversal", "method": {"name": "r²SCAN, by the Berry phase along a path from a relaxed non-polar structure, at 0 K", "program": "The DFT code, with our own scripts for that structure, the path, the branch and the barrier", "known_error": "In our tests on 22 ferroelectric phases, the polarisation at 0 K was typically 28% from the one measured at finite temperature and usually too high, by half or more in all five with barriers under 5 meV per atom. At worst it was 6.6 times the measured one in SrBi₂Ta₂O₉ and 3.5 times in Sn₂P₂S₆, or 1.9 and 2.3 times other published values, which we took up only after seeing those misses. No measurement tests the barrier or the field."}, "notes": ["The polarisation by this route is the change from the reference, a non-polar structure halfway to the reversed crystal, on the one branch that the Berry phase follows over 7 points of a path from there to the crystal, which are interpolated and not relaxed. It is the charge that this route carries, and one that moves other atoms, or turns whole molecules, can give another size or the opposite sign.", "The reference was relaxed with its symmetry held, and is given with its own axes, origin and order of sites.", "The reference is the top of the path. Another route could be easier.", "The ideal field comes from the path's steepest slope of the energy against the polarisation, with the whole crystal turning over at once. Real crystals switch at far lower fields, by moving the walls between domains, if they don't break down first.", "Of six far references that were found, DFT was given only the one that a learned potential, PET-OMat, chose after relaxing each itself. No value here is the potential's.", "References were sought only in the crystal's primitive cell. An antipolar order that needs a larger cell wasn't tried, and could lie far lower, even below the crystal.", "Where a cation has a lone pair, as Pb, Bi and Sn can, r²SCAN can greatly overstate the polar distortion, as it did in PbTiO₃ and Sn₂P₂S₆.", "The values leave out spin–orbit coupling.", "The remaining notes are on the crystal's structure and ground state.", "With spin–orbit coupling a gap in r²SCAN is usually too narrow, so it needn't be nearer the real one than the gap without."], "caution": "Some of these results are doubtful; see the notes after them.", "structure": {"cell": {"a": 14.591, "b": 10.28, "c": 14.561, "beta": 89.95}, "sites": [["Bi", "2a", 0, 0, 0], ["Bi", "4c", 0.0702, 1.0059, 0.2472], ["Bi", "4c", 0.0761, 0.506, 0.7533], ["Bi", "4c", 0.0766, 0.2041, 0.5995], ["Bi", "4c", 0.0862, 0.6898, 0.0953], ["Bi", "4c", 0.0908, 0.3279, 0.0825], ["Bi", "4c", 0.1026, 0.8454, 0.5762], ["Bi", "4c", 0.1479, 0.3484, 0.328], ["Bi", "4c", 0.1532, 0.8384, 0.8327], ["Bi", "4c", 0.1623, 0.1923, 0.8477], ["Bi", "4c", 0.1738, 0.703, 0.3463], ["Bi", "4c", 0.245, 0.0219, 0.0662], ["Bi", "4c", 0.2495, 0.0525, 0.4277], ["V", "2b", 0, 0.5268, 0.5], ["O", "4c", -0.002, 0.1382, 0.8864], ["O", "4c", 0.0002, 0.3245, 0.3027], ["O", "4c", 0.001, 0.6234, 0.5961], ["O", "4c", 0.001, 0.8415, 0.1821], ["O", "4c", 0.0546, 0.0336, 0.6859], ["O", "4c", 0.0547, 0.5334, 0.1936], ["O", "4c", 0.0963, 0.4299, 0.4989], ["O", "4c", 0.1211, 0.3839, 0.8674], ["O", "4c", 0.1239, 0.8899, 0.3647], ["O", "4c", 0.14, 0.8945, 0.9939], ["O", "4c", 0.1309, 0.1616, 0.3823], ["O", "4c", 0.1298, 0.6479, 0.8704], ["O", "4c", 0.1797, 0.1985, 0.0001], ["O", "4c", 0.1763, 0.2747, 0.1901], ["O", "4c", 0.1805, 0.7729, 0.6834], ["O", "4c", 0.1823, 0.5129, 0.0557], ["O", "4c", 0.1863, 0.2675, 0.6797], ["O", "4c", 0.1896, 1.0154, 0.5556], ["O", "4c", 0.1919, 0.757, 0.1784], ["O", "4c", 0.2002, 0.724, 0.4969]], "relaxed_in": "r²SCAN", "starting_structure": "a calculated one from the Materials Project"}, "values": {"spontaneous_polarisation_μC_per_cm2": null, "switching_barrier_upper_bound_meV_per_atom": 77.5, "polar_well_depth_upper_bound_meV_per_atom": 77.5, "ideal_switching_field_upper_bound_MV_per_cm": 136, "polarisation_by_this_route_μC_per_cm2": 11.1, "its_components_along_the_axes_μC_per_cm2": {"b": 11.2}, "quanta_between_branches_μC_per_cm2": {"b": 15.1}, "shifts_along_the_polarisation_Å": {"Bi1": -0.09, "Bi2": -0.03, "Bi3": -0.03, "Bi4": 0.18, "Bi5": 0.02, "Bi6": -0.02, "Bi7": 0.15, "Bi8": 0.19, "Bi9": 0.02, "Bi10": 0.11, "Bi11": 0.15, "Bi12": 0.13, "Bi13": 0.45, "V": 0.19, "O1": -0.18, "O2": -0.56, "O3": -0.16, "O4": -0.21, "O5": 0.26, "O6": 0.25, "O7": -0.81, "O8": 0.08, "O9": 0.15, "O10": 0.36, "O11": 0.2, "O12": 0.06, "O13": 0.42, "O14": 0.08, "O15": 0.1, "O16": 0.04, "O17": 0.14, "O18": 0.07, "O19": 0.07, "O20": -0.36}, "reference_band_gap_eV": 1.67, "reference_energy_above_the_crystal_meV_per_atom": 77.5, "reference_structure": {"space_group": "C2/m", "cell": {"a": 14.762, "b": 10.229, "c": 14.064, "beta": 90.03}, "sites": [["Bi", "2a", 0, 0, 0], ["Bi", "4i", 0.0671, 0, 0.2507], ["Bi", "4i", 0.2466, 0, 0.4226], ["Bi", "4i", 0.2587, 0, 0.0848], ["Bi", "4i", 0.4399, 0, 0.2819], ["Bi", "8j", 0.0856, 0.3206, 0.0929], ["Bi", "8j", 0.0995, 0.1777, 0.5722], ["Bi", "8j", 0.157, 0.1723, 0.8486], ["Bi", "8j", 0.1772, 0.3208, 0.3461], ["V", "2d", 0, 0.5, 0.5], ["O", "4f", 0.25, 0.25, 0.5], ["O", "4i", 0.0496, 0, 0.6644], ["O", "4i", 0.1911, 0, 0.5586], ["O", "4i", 0.3113, 0, 0.9473], ["O", "4i", 0.379, 0, 0.5097], ["O", "4i", 0.438, 0, 0.786], ["O", "8j", 0.0051, 0.37, 0.6032], ["O", "8j", 0.0064, 0.1467, 0.8469], ["O", "8j", 0.1274, 0.1336, 0.3753], ["O", "8j", 0.1306, 0.367, 0.8719], ["O", "8j", 0.1346, 0.1489, 0.0068], ["O", "8j", 0.1787, 0.2455, 0.6843], ["O", "8j", 0.1798, 0.2584, 0.192]]}}, "ground_state": {"method": "r²SCAN", "program": "dft", "energy_above_hull_meV_per_atom": 3, "magnetic_order": "none"}, "notes_on_the_results": {"notes": ["The polarisation is given as this route's and not as the crystal's, since the route carries so little charge for its barrier that a field is unlikely to drive it.", "The shifts of the crystal's sites run from the reference to the crystal, and are measured from the mean of the O atoms. The largest shift in any direction is 1.48 Å, of O.", "The path has a gap at every point that was calculated.", "The search went on to far references, which take a large shear, or a shift of over 1.2 Å for some atom or 0.56 Å as a root mean square, but any that DFT was given couldn't be relaxed, or changed too far as it relaxed.", "The remaining notes are on the crystal's structure and ground state.", "The ground state's band edges weren't searched for again with spin–orbit coupling, so its gap with that may be too wide.", "Without spin–orbit coupling, a wide gap in r²SCAN of an oxide of Bi is typically within about 10% of the measured edge of absorption."]}, "run_times": {"this_property": ["r²SCAN relaxation (66 atoms, 16 k-points, 12 steps): 9 s on one H100 GPU.", "r²SCAN relaxation, 2 runs (66 atoms, 12 k-points): 35 s (2 steps) and 4.5 min (27 steps) on 16 vCPUs (Intel Xeon).", "r²SCAN single point, 2 runs (66 atoms): 40 s (48 k-points) and 92 s (40 k-points) on 16 vCPUs (Intel Xeon).", "r²SCAN single point with band energies (66 atoms, 16 k-points, bands at 28 k-points): 42 s on 16 vCPUs (Intel Xeon).", "r²SCAN single point with band energies (66 atoms, 16 k-points, bands at 15 k-points): 3.7 min on 4 vCPUs (Intel Xeon Platinum 8175M).", "r²SCAN single point with Berry-phase polarisation, 2 runs (66 atoms, 18 k-points): 23 to 37 s each on 16 vCPUs (Intel Xeon 6975P-C).", "r²SCAN single point with Berry-phase polarisation, 5 runs (66 atoms, 18 k-points): 2.1 to 3.6 min each on 4 vCPUs (Intel Xeon), summing to 13 min.", "The learned potential PET-OMat, screening of polarisation-switching paths (66 atoms, 6 paths): 2.5 min on 4 vCPUs (Intel Xeon).", "Together these used 3.7 vCPU-hours and 9 s of an H100."]}}